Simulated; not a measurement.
{"formula": "Rh3Pd2B2", "space_group": "C2/m", "property": "magnetic ground state among collinear orders", "method": {"name": "r²SCAN", "program": "dft", "known_error": "On metals with no moment on V to Ni or in an f shell in our tests, it told rightly whether a magnet has a net moment or is an antiferromagnet in 4 of 7, gave moments to 7 of 18 that have no magnetic order, and made weak magnets' moments several times too large. Its competing phases and elements may have used any of our builds. Put on one zero, their energies agreed within 0.13 meV per atom in nine of ten, but about one magnetic run in fifty ended in another state."}, "notes": ["The moments are spins alone, and a site's is that within a sphere whose radius is about 0.4 of its atom's shortest bond.", "A label such as Rh1 counts that element's sites, in the structure's order."], "caution": "Some of these results are doubtful; see the notes after them.", "values": {"magnetic_order": "ferromagnetic", "kind_of_order_is_decided_in_this_method": false, "net_moment_μB_per_formula_unit": 0.44, "magnetisation_T": 0.061, "site_moments_μB": {"Rh1": 0.08, "Rh2": 0.15}, "spin_polarisation_at_fermi_level_percent": -10, "list_of_orders": [{"order": "parallel spins", "energy_meV_per_magnetic_atom": -1.0}, {"order": "no moments", "energy_meV_per_magnetic_atom": 0}]}, "structure": {"cell": {"a": 9.049, "b": 2.842, "c": 7.044, "beta": 110.8}, "sites": [["Rh", "2a", 0, 0, 0], ["Rh", "4i", 0.1112, 0, 0.4171], ["Pd", "4i", 0.3245, 0, 0.2026], ["B", "4i", 0.3507, 0, 0.7738]], "relaxed_in": "r²SCAN", "starting_structure": "a calculated one from the Alexandria database"}, "ground_state": {"method": "r²SCAN", "program": "dft", "energy_above_hull_meV_per_atom": 64}, "notes_on_the_results": {"notes": ["By their coarse meshes of k-points, the list's energies can be several meV off.", "The polarisation is averaged over about 0.1 eV, and is negative since it favours the minority spin.", "The magnetic order is undecided, since the lowest states are too close to rank with confidence. One of them has no moments, and the values are for another. DFT often gives a metal weak moments that the real one lacks, so this one's may not be real.", "This is the lowest state found from ten collinear starts. The list's distances and energies, per Rh, are from rougher runs with fewer k-points, on the structure relaxed from parallel spins. With the two compared states relaxed and with the full k-points, the best other state lies 0.6 meV per Rh higher."]}}